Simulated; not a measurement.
{"material": "amorphous SiO₂/largely crystalline HfO₂ with an oxide layer of Ge", "family": "dipole layers between amorphous silica and largely crystalline hafnia", "design": {"dopant": "Ge", "codopant": null, "share": 50}, "added_cations_1e14_per_cm2": {"Ge": 7.26}, "method": "Learned potentials made this structure. NEP89 quenched the two films, and PET-MAD relaxed them, and then, with every mass set to 25 u, melted the middle of the stack at 5000 K, held it at 3200 K for 4.5 ps, cooled it to 1400 K in 9 ps and then to 100 K, and relaxed it. r²SCAN at 500 eV (PAW, Γ point, dipole correction) then relaxed it for up to 12 steps, towards 0.12 eV/Å. Atoms tagged 0 stayed where the potentials put them, and those tagged 2 moved as one body. The undoped stacks' and crystalline oxides' values were calculated beforehand in the DFT code, with the same PAW files. A threshold shift is the vacuum step of a blank, which is the same stack with a layer of HfO₂, less this stack's.", "check_against_measurements": "This method missed its check: for six elements, differences between mean shifts were 0.32 V off, where 0.25 was allowed and predicting no change gives 0.44. That supports a large change's direction, and not its size. The other quantities are unchecked. No measured shift was compared for Ge.", "limits": "There is no silicon channel, gate metal or fixed charge, and the layer was put at the interface by hand. The potentials have no explicit long-range electrostatics. PET-MAD's energies favour large dipoles more than r²SCAN's do, so it probably exaggerates differences between layers. The slab's free faces can set its gap. The melt's height is fixed by an assumed volume for each oxide, which the added thickness mostly repeats.", "note": "This is one small glass. Its step scatters from glass to glass by 0.6 to 1.2 V, depending on the layer, so only the mean of many is a prediction. A state's shares are as the DFT code divides it among the atoms, and another division would give other shares.", "zero_of_the_shifts": "The blank only adds HfO₂ to HfO₂, which should shift nothing, yet its vacuum step lies 0.26 ± 0.05 V from that of the stack with no layer, for an unknown cause. So the zero of these shifts is unsure by about that much, and those from the blank were mostly more negative than the measured ones.", "threshold_shift_of_all_cells_V": {"mean": 0.011, "standard_error": 0.078, "cells": 122, "mean_from_the_stack_with_no_layer": 0.277}, "r2SCAN": {"vacuum_step_hafnia_less_silica_eV": -1.621, "slab_gap_eV": 3.444, "highest_filled_state_shares": {"Si": 0.01, "O": 0.96, "Hf": 0.01, "Ge": 0.02}, "lowest_empty_state_shares": {"Si": 0.01, "O": 0.59, "Hf": 0.09, "Ge": 0.32}, "threshold_shift_V": 0.225, "largest_force_left_eV_per_angstrom": 0.102, "dopants": {"Ge": {"effective_coordination_number": 4.12, "oxygen_bond_angstrom": 1.776, "share_of_its_oxygens_on_Si": 0.19, "share_of_its_oxygens_on_Hf": 0.67}}, "Si_O_Si_bridges": 45, "oxygens_on_one_Si": 6, "O_O_bonds": 0}, "structure_from_the_learned_potentials": {"cell_angstrom": [10.5, 10.5, 29.0], "elements": "Si O O Si O O O O O O O O O O Si O O O O Si O Si O Si O O O Si O O Si O Si Si O O O O O Si O O Si Si Si Si Si O O O O O O Si Si O O O Si Si Si Si O O O O O O Si Si O O O O Hf O O Hf Hf O O Hf O O O O O Hf Hf O O Hf Hf O O Hf O O O O O Hf O O O Hf Hf Hf O O Hf O O O Hf O O O O O O O O Hf O Hf Hf Hf Hf O O O O O O O O Hf Hf Hf Hf O O O Ge O O Ge O O Ge O O Ge O O O Ge O O O O O Ge Ge O O Ge", "tags": "100111110011010010000000101011011001100100010100000110010011110011111001221221222221111112221121211121212221121212221122112211212111221212221111111111111111111111111111", "positions_angstrom": [[5.503, 5.346, 9.867], [6.033, 1.217, 6.265], [3.886, 8.082, 8.581], [3.242, 4.419, 11.593], [1.325, 1.253, 11.923], [0.651, 6.681, 11.8], [10.307, 0.336, 9.801], [6.881, 4.642, 10.414], [4.447, 2.524, 7.992], [1.002, 2.716, 5.229], [3.89, 0.607, 12.551], [7.766, 2.327, 11.323], [8.086, 0.843, 7.951], [1.426, 7.88, 9.662], [3.244, 1.565, 8.522], [6.092, 9.52, 7.798], [3.421, 2.995, 12.339], [9.304, 9.105, 8.0], [6.905, 5.936, 5.994], [1.547, 9.244, 5.832], [5.449, 5.414, 8.244], [9.769, 4.477, 8.461], [0.288, 3.91, 7.361], [2.596, 6.413, 5.955], [6.633, 0.329, 12.562], [10.462, 9.365, 5.553], [7.877, 10.289, 10.261], [6.982, 0.121, 6.968], [3.146, 8.007, 11.582], [4.163, 4.5, 10.263], [2.14, 1.703, 5.843], [9.371, 4.541, 11.6], [4.774, 8.083, 11.356], [4.805, 9.402, 8.768], [7.857, 9.764, 5.899], [8.935, 3.376, 9.288], [1.65, 4.397, 11.308], [8.753, 5.523, 7.771], [1.642, 5.239, 5.357], [2.883, 1.609, 11.709], [5.622, 3.816, 6.093], [9.032, 7.354, 5.936], [8.516, 5.862, 6.207], [7.871, 0.729, 11.611], [4.952, 2.414, 6.441], [0.196, 0.203, 11.411], [9.152, 8.893, 6.365], [4.192, 6.049, 5.936], [2.104, 0.169, 5.291], [2.278, 7.878, 5.25], [9.487, 4.816, 5.346], [3.0, 1.746, 10.097], [0.799, 9.257, 11.767], [5.515, 5.344, 6.608], [2.284, 7.912, 8.333], [5.122, 9.351, 10.368], [2.138, 6.531, 7.51], [2.01, 1.713, 7.479], [8.933, 10.382, 8.997], [1.554, 7.933, 11.265], [0.289, 5.249, 11.106], [8.206, 3.748, 10.705], [3.814, 0.082, 8.359], [1.738, 9.137, 7.436], [0.108, 5.379, 9.511], [9.342, 0.452, 12.278], [5.42, 6.796, 10.59], [5.453, 8.76, 15.499], [6.113, 7.952, 14.28], [0.465, 4.179, 5.771], [3.65, 2.209, 5.494], [3.811, 5.604, 12.506], [7.166, 10.025, 23.705], [1.918, 3.014, 23.722], [6.778, 1.115, 19.345], [1.918, 10.018, 23.71], [4.361, 6.511, 23.771], [2.204, 8.065, 19.628], [5.79, 3.014, 22.231], [9.605, 3.018, 23.768], [7.165, 3.021, 23.698], [0.545, 10.019, 22.239], [9.607, 6.521, 23.762], [9.314, 1.306, 17.476], [3.648, 4.451, 15.001], [8.112, 1.287, 14.871], [0.834, 8.452, 17.958], [4.815, 9.568, 17.226], [10.188, 6.53, 18.224], [1.918, 6.521, 23.721], [4.362, 3.009, 23.766], [0.547, 3.02, 22.248], [7.008, 4.708, 19.695], [6.533, 6.588, 20.189], [9.931, 4.769, 21.953], [2.569, 0.868, 19.675], [1.954, 8.266, 21.759], [0.83, 9.983, 20.135], [5.692, 2.993, 19.976], [3.414, 7.76, 17.415], [7.202, 8.268, 21.754], [2.046, 4.547, 16.139], [9.929, 8.27, 21.947], [0.629, 6.618, 19.946], [1.957, 4.771, 21.766], [8.46, 8.269, 23.336], [3.21, 1.261, 23.344], [4.213, 3.235, 18.41], [0.556, 1.063, 15.327], [7.204, 4.776, 21.75], [9.974, 9.948, 18.588], [4.361, 10.011, 23.769], [1.185, 6.346, 16.761], [9.607, 10.019, 23.762], [8.457, 1.269, 23.333], [7.201, 1.27, 21.747], [10.495, 4.216, 17.069], [4.368, 1.198, 18.292], [9.93, 1.272, 21.949], [4.674, 1.262, 21.947], [3.274, 5.011, 17.689], [6.698, 2.614, 17.106], [4.679, 4.765, 21.956], [3.21, 8.261, 23.344], [2.797, 2.858, 19.631], [7.07, 8.475, 19.542], [8.457, 4.769, 23.336], [8.73, 3.283, 17.583], [5.792, 10.015, 22.236], [8.108, 2.812, 19.406], [5.541, 5.013, 18.343], [3.001, 7.123, 14.687], [1.954, 1.274, 21.759], [4.678, 8.263, 21.953], [8.403, 10.348, 19.704], [7.167, 6.52, 23.715], [6.598, 10.251, 17.832], [0.548, 6.52, 22.244], [5.796, 6.515, 22.241], [3.213, 4.762, 23.349], [1.928, 8.071, 15.988], [5.887, 10.018, 20.219], [1.241, 0.8, 18.113], [2.64, 2.615, 16.639], [1.911, 1.041, 16.493], [7.758, 8.176, 14.217], [8.908, 8.059, 18.686], [5.33, 1.146, 13.413], [8.585, 5.188, 18.53], [9.157, 9.527, 16.371], [9.179, 8.128, 15.21], [8.335, 3.933, 15.618], [9.115, 6.562, 16.08], [9.409, 0.697, 15.808], [3.406, 9.615, 19.265], [5.683, 7.844, 18.162], [0.642, 4.771, 14.547], [9.721, 4.953, 15.469], [2.821, 10.067, 16.197], [0.316, 8.319, 14.732], [5.474, 8.302, 12.81], [3.615, 6.709, 19.827], [5.783, 6.351, 14.481], [6.613, 2.124, 15.418], [4.123, 5.879, 14.184], [6.028, 2.768, 13.847], [5.33, 0.839, 15.213], [4.404, 6.457, 18.283]]}, "structure_after_r2SCAN": {"cell_angstrom": [10.5, 10.5, 29.0], "elements": "Si O O Si O O O O O O O O O O Si O O O O Si O Si O Si O O O Si O O Si O Si Si O O O O O Si O O Si Si Si Si Si O O O O O O Si Si O O O Si Si Si Si O O O O O O Si Si O O O O Hf O O Hf Hf O O Hf O O O O O Hf Hf O O Hf Hf O O Hf O O O O O Hf O O O Hf Hf Hf O O Hf O O O Hf O O O O O O O O Hf O Hf Hf Hf Hf O O O O O O O O Hf Hf Hf Hf O O O Ge O O Ge O O Ge O O Ge O O O Ge O O O O O Ge Ge O O Ge", "tags": "100111110011010010000000101011011001100100010100000110010011110011111001221221222221111112221121211121212221121212221122112211212111221212221111111111111111111111111111", "positions_angstrom": [[5.446, 5.305, 9.864], [6.033, 1.217, 6.265], [3.886, 8.082, 8.581], [3.147, 4.328, 11.534], [1.256, 1.213, 11.93], [0.622, 6.622, 11.79], [10.283, 0.33, 9.806], [6.807, 4.573, 10.405], [4.447, 2.524, 7.992], [1.002, 2.716, 5.229], [3.814, 0.502, 12.417], [7.736, 2.271, 11.27], [8.086, 0.843, 7.951], [1.388, 7.87, 9.64], [3.244, 1.565, 8.522], [6.092, 9.52, 7.798], [3.373, 2.92, 12.296], [9.304, 9.105, 8.0], [6.905, 5.936, 5.994], [1.547, 9.244, 5.832], [5.449, 5.414, 8.244], [9.769, 4.477, 8.461], [0.288, 3.91, 7.361], [2.596, 6.413, 5.955], [6.549, 0.24, 12.431], [10.462, 9.365, 5.553], [7.859, 10.227, 10.218], [6.982, 0.121, 6.968], [3.072, 7.964, 11.556], [4.087, 4.465, 10.224], [2.14, 1.703, 5.843], [9.292, 4.517, 11.577], [4.696, 8.033, 11.358], [4.805, 9.402, 8.768], [7.857, 9.764, 5.899], [8.914, 3.372, 9.263], [1.551, 4.287, 11.287], [8.753, 5.523, 7.771], [1.642, 5.239, 5.357], [2.808, 1.546, 11.67], [5.622, 3.816, 6.093], [9.032, 7.354, 5.936], [8.516, 5.862, 6.207], [7.821, 0.671, 11.561], [4.952, 2.414, 6.441], [0.134, 0.162, 11.418], [9.152, 8.893, 6.365], [4.192, 6.049, 5.936], [2.104, 0.169, 5.291], [2.278, 7.878, 5.25], [9.487, 4.816, 5.346], [2.903, 1.744, 10.067], [0.724, 9.207, 11.767], [5.515, 5.344, 6.608], [2.284, 7.912, 8.333], [5.107, 9.292, 10.375], [2.138, 6.531, 7.51], [2.01, 1.713, 7.479], [8.928, 10.371, 8.985], [1.488, 7.894, 11.244], [0.226, 5.2, 11.106], [8.153, 3.704, 10.67], [3.814, 0.082, 8.359], [1.738, 9.137, 7.436], [0.088, 5.376, 9.515], [9.272, 0.398, 12.266], [5.351, 6.731, 10.626], [5.075, 8.476, 15.587], [5.766, 7.725, 14.35], [0.465, 4.179, 5.771], [3.65, 2.209, 5.494], [3.636, 5.508, 12.493], [6.661, 9.395, 23.723], [1.413, 2.384, 23.74], [6.416, 0.502, 19.45], [1.414, 9.389, 23.728], [3.857, 5.881, 23.789], [1.749, 7.448, 19.66], [5.286, 2.384, 22.249], [9.101, 2.388, 23.786], [6.661, 2.392, 23.716], [0.041, 9.39, 22.256], [9.102, 5.891, 23.78], [8.963, 0.759, 17.547], [3.268, 4.176, 14.974], [7.895, 0.867, 14.877], [0.414, 7.851, 17.989], [4.386, 9.015, 17.389], [9.766, 5.931, 18.203], [1.413, 5.891, 23.739], [3.857, 2.379, 23.784], [0.043, 2.39, 22.265], [6.548, 4.104, 19.714], [6.076, 5.969, 20.21], [9.426, 4.139, 21.971], [2.131, 0.257, 19.728], [1.45, 7.637, 21.777], [0.39, 9.372, 20.154], [5.258, 2.359, 19.988], [2.982, 7.184, 17.466], [6.698, 7.638, 21.772], [1.67, 4.028, 16.096], [9.424, 7.64, 21.965], [0.168, 6.0, 19.941], [1.452, 4.142, 21.784], [7.956, 7.639, 23.354], [2.705, 0.632, 23.362], [3.761, 2.623, 18.408], [0.241, 0.512, 15.376], [6.699, 4.147, 21.767], [9.538, 9.348, 18.603], [3.856, 9.382, 23.787], [0.798, 5.798, 16.7], [9.102, 9.389, 23.779], [7.952, 0.639, 23.35], [6.696, 0.64, 21.765], [10.042, 3.741, 17.087], [3.895, 0.576, 18.287], [9.425, 0.642, 21.966], [4.17, 0.632, 21.965], [2.82, 4.418, 17.718], [6.395, 2.116, 17.137], [4.175, 4.135, 21.974], [2.705, 7.631, 23.362], [2.364, 2.243, 19.648], [6.645, 7.858, 19.565], [7.953, 4.139, 23.354], [8.33, 2.712, 17.685], [5.287, 9.385, 22.254], [7.723, 2.228, 19.498], [5.082, 4.405, 18.364], [2.656, 6.839, 14.67], [1.449, 0.644, 21.777], [4.173, 7.633, 21.971], [8.014, 9.73, 19.788], [6.663, 5.89, 23.733], [6.218, 9.646, 17.943], [0.044, 5.89, 22.262], [5.292, 5.885, 22.259], [2.708, 4.132, 23.367], [1.522, 7.59, 16.017], [5.441, 9.395, 20.246], [0.863, 0.219, 18.137], [2.281, 2.095, 16.624], [1.576, 0.502, 16.544], [7.413, 7.876, 14.305], [8.47, 7.467, 18.663], [5.244, 1.022, 13.302], [8.153, 4.615, 18.595], [8.838, 9.018, 16.442], [8.813, 7.633, 15.258], [7.9, 3.4, 15.676], [8.697, 6.024, 16.056], [9.092, 0.188, 15.858], [2.971, 8.999, 19.357], [5.245, 7.237, 18.203], [0.206, 4.169, 14.538], [9.308, 4.408, 15.48], [2.472, 9.529, 16.266], [-0.068, 7.815, 14.75], [5.282, 8.202, 12.868], [3.166, 6.092, 19.864], [5.438, 6.121, 14.523], [6.481, 1.915, 15.349], [3.801, 5.618, 14.202], [5.965, 2.626, 13.776], [5.181, 0.65, 15.04], [3.953, 5.855, 18.316]]}, "run_times": ["melt and quench of 2 cells with the learned potential PET-MAD, 64 runs (168 atoms): 2,081 to 5,471 s each on 4 vCPUs (AMD EPYC, Intel Xeon).", "r²SCAN relaxation, 127 runs (168 atoms): 105 to 749 s each on 16 vCPUs (AMD EPYC, Intel Xeon).", "HSE06 single point, 4 runs (168 atoms): 431 to 1,491 s each on 16 vCPUs (AMD EPYC, Intel Xeon)."]}